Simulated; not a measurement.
{"formula": "Bi2Ir2O7", "space_group": "Fd-3m", "property": "shifts of the vibrations at Γ with pressure", "method": {"name": "harmonic modes at Γ, from force constants by perturbation theory in r²SCAN, in cells with 2% less and more volume, with the shape and atoms relaxed", "program": "The DFT code, with our own scripts for the modes and their slopes", "known_error": "In our only test on a metal, Sb, the slope was nearly twice the measured one, while in 14 insulators without moments, half of 62 measured slopes, all under 10 cm⁻¹ per GPa, were met within 0.4."}, "notes": ["A Grüneisen parameter is −d ln ν/d ln V, and a slope is that times the frequency over the bulk modulus, both at zero pressure and 0 K.", "Under 50 cm⁻¹ neither a Grüneisen parameter nor a slope counts as a value, since a small error in the forces can change them much.", "In our tests, two codes' Grüneisen parameters differed by up to 0.15 for lines above 170 cm⁻¹, and mostly by up to 0.4 for those from 90 to 150, and none under 90 was compared. For a line near 90 cm⁻¹ that pressure softens fast, they were −5.9 and −4.4.", "The k-points can move a metal's low modes far: in our tests a denser mesh raised one by half in one metal, and made a large imaginary one real in another.", "The vibrations are calculated without spin–orbit coupling, which can shift them with such heavy atoms."], "caution": "Some of these results are doubtful; see the notes after them.", "values": {"highest_mode_slope_cm-1_per_GPa": 5.3, "highest_mode_gruneisen_parameter": 1.67, "least_gruneisen_parameter_of_modes_from_50_cm-1": 0.73, "modes": [{"frequency_cm-1": 9, "symmetry": "T2u", "allowed_in": "neither Raman nor infrared", "gruneisen_parameter": null, "slope_cm-1_per_GPa": null, "kinetic_energy_and_motion": "Bi 100%"}, {"frequency_cm-1": 72, "symmetry": "T1u", "allowed_in": "infrared", "gruneisen_parameter": 3.9, "slope_cm-1_per_GPa": 1.4, "kinetic_energy_and_motion": "Bi 47%, Ir 40%"}, {"frequency_cm-1": 76, "symmetry": "Eu", "allowed_in": "neither Raman nor infrared", "gruneisen_parameter": 1.8, "slope_cm-1_per_GPa": 0.7, "kinetic_energy_and_motion": "Bi 80%, Ir 18%"}, {"frequency_cm-1": 109, "symmetry": "T1u", "allowed_in": "infrared", "gruneisen_parameter": 0.8, "slope_cm-1_per_GPa": 0.5, "kinetic_energy_and_motion": "Bi 87%"}, {"frequency_cm-1": 175, "symmetry": "T2u", "allowed_in": "neither Raman nor infrared", "gruneisen_parameter": 1.13, "slope_cm-1_per_GPa": 1.0, "kinetic_energy_and_motion": "Ir 89%"}, {"frequency_cm-1": 189, "symmetry": "Eu", "allowed_in": "neither Raman nor infrared", "gruneisen_parameter": 1.38, "slope_cm-1_per_GPa": 1.3, "kinetic_energy_and_motion": "Ir 68%, Bi 20%"}, {"frequency_cm-1": 193, "symmetry": "T1u", "allowed_in": "infrared", "gruneisen_parameter": 1.65, "slope_cm-1_per_GPa": 1.6, "kinetic_energy_and_motion": "Ir 79%"}, {"frequency_cm-1": 197, "symmetry": "A2u", "allowed_in": "neither Raman nor infrared", "gruneisen_parameter": 2.44, "slope_cm-1_per_GPa": 2.4, "kinetic_energy_and_motion": "Ir 79%, Bi 17%"}, {"frequency_cm-1": 232, "symmetry": "A2u", "allowed_in": "neither Raman nor infrared", "gruneisen_parameter": 1.23, "slope_cm-1_per_GPa": 1.4, "kinetic_energy_and_motion": "Bi 83%, Ir 17%"}, {"frequency_cm-1": 245, "symmetry": "T1u", "allowed_in": "infrared", "gruneisen_parameter": 3.28, "slope_cm-1_per_GPa": 3.9, "kinetic_energy_and_motion": "O 87%"}, {"frequency_cm-1": 269, "symmetry": "T1g", "allowed_in": "neither Raman nor infrared", "gruneisen_parameter": 1.56, "slope_cm-1_per_GPa": 2.0, "kinetic_energy_and_motion": "O 100%"}, {"frequency_cm-1": 318, "symmetry": "T2g", "allowed_in": "Raman", "gruneisen_parameter": 1.56, "slope_cm-1_per_GPa": 2.4, "kinetic_energy_and_motion": "O 100%"}, {"frequency_cm-1": 340, "symmetry": "T2u", "allowed_in": "neither Raman nor infrared", "gruneisen_parameter": 1.09, "slope_cm-1_per_GPa": 1.8, "kinetic_energy_and_motion": "O 92%"}, {"frequency_cm-1": 376, "symmetry": "T1u", "allowed_in": "infrared", "gruneisen_parameter": 0.75, "slope_cm-1_per_GPa": 1.4, "kinetic_energy_and_motion": "O 88%"}, {"frequency_cm-1": 384, "symmetry": "Eg", "allowed_in": "Raman", "gruneisen_parameter": 1.87, "slope_cm-1_per_GPa": 3.5, "kinetic_energy_and_motion": "O 100%"}, {"frequency_cm-1": 421, "symmetry": "T2g", "allowed_in": "Raman", "gruneisen_parameter": 1.48, "slope_cm-1_per_GPa": 3.0, "kinetic_energy_and_motion": "O 100%"}, {"frequency_cm-1": 464, "symmetry": "A1g", "allowed_in": "Raman", "gruneisen_parameter": 0.95, "slope_cm-1_per_GPa": 2.1, "kinetic_energy_and_motion": "O 100%"}, {"frequency_cm-1": 476, "symmetry": "T1u", "allowed_in": "infrared", "gruneisen_parameter": 1.08, "slope_cm-1_per_GPa": 2.5, "kinetic_energy_and_motion": "O 91%"}, {"frequency_cm-1": 477, "symmetry": "Eu", "allowed_in": "neither Raman nor infrared", "gruneisen_parameter": 1.2, "slope_cm-1_per_GPa": 2.8, "kinetic_energy_and_motion": "O 86%"}, {"frequency_cm-1": 479, "symmetry": "A2u", "allowed_in": "neither Raman nor infrared", "gruneisen_parameter": 0.73, "slope_cm-1_per_GPa": 1.7, "kinetic_energy_and_motion": "O 95%"}, {"frequency_cm-1": 498, "symmetry": "T2g", "allowed_in": "Raman", "gruneisen_parameter": 1.0, "slope_cm-1_per_GPa": 2.4, "kinetic_energy_and_motion": "O 100%"}, {"frequency_cm-1": 592, "symmetry": "T1u", "allowed_in": "infrared", "gruneisen_parameter": 1.95, "slope_cm-1_per_GPa": 5.7, "kinetic_energy_and_motion": "O 92%; stretches Ir–O"}, {"frequency_cm-1": 615, "symmetry": "T2u", "allowed_in": "neither Raman nor infrared", "gruneisen_parameter": 1.9, "slope_cm-1_per_GPa": 5.7, "kinetic_energy_and_motion": "O 97%; stretches Ir–O"}, {"frequency_cm-1": 635, "symmetry": "T1g", "allowed_in": "neither Raman nor infrared", "gruneisen_parameter": 1.74, "slope_cm-1_per_GPa": 5.4, "kinetic_energy_and_motion": "O 100%; stretches Ir–O"}, {"frequency_cm-1": 652, "symmetry": "T2g", "allowed_in": "Raman", "gruneisen_parameter": 1.67, "slope_cm-1_per_GPa": 5.3, "kinetic_energy_and_motion": "O 100%; stretches Ir–O"}], "bulk_modulus_GPa": 205}, "structure": {"origin_choice": 2, "cell": {"a": 10.333}, "sites": [["Bi", "16c", 0, 0, 0], ["Ir", "16d", 0.5, 0.5, 0.5], ["O", "8a", 0.125, 0.125, 0.125], ["O", "48f", 0.4191, 0.125, 0.125]], "relaxed_in": "r²SCAN", "starting_structure": "a calculated one from the Materials Project"}, "ground_state": {"method": "r²SCAN", "program": "dft", "energy_above_hull_meV_per_atom": 0, "magnetic_order": "none"}, "notes_on_the_results": {"notes": ["The line at 9 cm⁻¹ would turn imaginary within the range of volume, so its slope holds only close to the relaxed crystal.", "If it's really a metal, free electrons largely hide the infrared lines.", "The lowest frequency is too near zero to tell whether the crystal would distort, since for such a vibration a real one under 20 cm⁻¹ can't be told from an imaginary one.", "Its harmonic spectrum, by frozen waves, has a mode of 15i cm⁻¹ at L, so the crystal may distort at 0 K, and all of this is for the undistorted structure."]}, "run_times": {"this_property": ["r²SCAN relaxation in a fixed cell, 3 runs (22 atoms, 7×7×7 k-mesh, 3 steps): 11 to 14 s each on 16 vCPUs (AMD EPYC), summing to 36 s.", "r²SCAN DFPT Γ-point phonons with their ground state, 3 runs (22 atoms, 7×7×7 k-mesh): 25 to 30 min each on 16 vCPUs (AMD EPYC), summing to 82 min.", "Together these used 22 vCPU-hours."]}}